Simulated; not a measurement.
{"material": "amorphous Ti₀.₈Al₀.₂O₁.₉ on GaN", "family": "amorphous insulators on GaN and silicon carbide", "design": {"channel": "GaN", "host": "Ti", "guest": "Al", "share": 0.2, "nitrogen": 0}, "what": "one cell of amorphous Ti₀.₈Al₀.₂O₁.₉", "formula": "Al8Ti32O76", "method": "Quenched from the melt with the learned potential PET-MAD, which also gave the vibrations, and relaxed with its cell in r²SCAN (our DFT code). The gap with vibrations is from one snapshot, so its difference from the gap at rest is noisy. A gap is at Γ. It passes over one filled level for every 20 anions, and up to as many empty ones that are spread over fewer than ten atoms. Our DFT code is version 0.2.0, and VASP is version 6.6.1, in our patched build r10. PET-MAD gives forces in two ways, as the gradient of its energy and by a quicker direct prediction, which needn't agree with it. This cell was quenched with the gradient, and the glasses in the method's own check against measurements with the direct forces. The optical permittivity is from r²SCAN in VASP.", "check_against_measurements": {"summary": "Barriers for holes were compared with 18 photoemission values from three groups, mostly of simple oxides on GaN. A change of insulator within one group's values was 0.63 eV off, against 1.03 eV for predicting no change, but among the metal oxides alone it was hardly better than predicting no change. Barriers for electrons failed the same check (1.6 eV off, no better than no change), and oxynitrides, the interface's own dipole and the other properties are unchecked.", "properties": {"barrier for holes": {"bar": "missed, with an error in a change of 0.63 eV, where 0.5 was allowed and predicting no change gives 1.03", "least_change_taken_as_resolved": "0.65 eV"}}, "failed": {"barrier for electrons": "an error in a change of 1.63 eV, against a bar of 0.50 and 1.60 for predicting no change"}}, "known_limit": "Against 12 measured cases on GaN and SiC, ten of this method's conduction edges were within about 0.8 eV, as often high as low. MgO's was about 3 eV too low, and that of an oxide of Al and Ti 1.5 eV too high. So a change in the barrier for electrons between insulators was no better than predicting none.", "caveats": ["By our own rule, a cell is partly crystallised if its cations' strongest Bragg peak is over half a perfect crystal's. Glassy ones have 0.15 to 0.4 of it, and some lie between.", "The hybrid's gaps of these glasses can miss those of real films by about 2 eV either way. Silica's is 9.9 eV against a measured 8.9 (Afanas'ev and Stesmans, 2000), and MgO's barriers on GaN are 2.3 eV for holes and 0.1 for electrons, against a measured 1.2 and 2.8 (Supardan and colleagues, 2019)."], "quench_ps": 14.7, "partly_crystallised": false, "density_g_cm3": 3.261, "optical_permittivity_zz": 4.29, "gap_ev": {"r2scan": 3.328, "hse06": 4.547, "dielectric_dependent_pbe0": 5.149, "dielectric_dependent_pbe0_with_vibrations": 4.907}, "cations": {"Al": {"anions_around": 4.5, "median_bond_angstrom": 1.806}, "Ti": {"anions_around": 5.406, "median_bond_angstrom": 1.925}}, "largest_force_left_ev_angstrom": 0.044, "structure_from_learned_potential": {"lattice_angstrom": [[11.51, 0.0, 0.0], [0.0, 11.51, 0.0], [0.0, 0.0, 11.51]], "sites_fractional": [["O", 0.9433, 0.5385, 0.473], ["Al", 0.6256, 0.1315, 0.6797], ["O", 0.3496, 0.6105, 0.2452], ["O", 0.4615, 0.2449, 0.2206], ["Ti", 0.0987, 0.0468, 0.5504], ["O", 0.1193, 0.6251, 0.1421], ["Ti", 0.8752, 0.7564, 0.3822], ["O", 0.6538, 0.8804, 0.1769], ["Ti", 0.5712, 0.9297, 0.8159], ["O", 0.4998, 0.4224, 0.8238], ["O", 0.9593, 0.7877, 0.5296], ["Ti", 0.1886, 0.6512, 0.277], ["O", 0.1038, 0.392, 0.0581], ["Ti", 0.7306, 0.0067, 0.2429], ["O", 0.4112, 0.0999, 0.4134], ["O", 0.9586, 0.969, 0.9193], ["Ti", 0.6868, 0.6693, 0.7466], ["Ti", 0.4897, 0.1025, 0.2774], ["O", 0.4246, 0.9777, 0.2052], ["Ti", 0.4249, 0.1122, 0.9003], ["O", 0.1669, 0.9039, 0.5896], ["O", 0.2261, 0.1483, 0.5535], ["O", 0.2827, 0.1652, 0.884], ["O", 0.3085, 0.7524, 0.7178], ["O", 0.1437, 0.3425, 0.7911], ["Ti", 0.5134, 0.989, 0.5113], ["O", 0.6677, 0.5765, 0.8801], ["O", 0.1773, 0.9905, 0.7909], ["Ti", 0.0963, 0.5202, 0.5171], ["O", 0.2898, 0.3965, 0.2282], ["O", 0.659, 0.5586, 0.1173], ["Ti", 0.8478, 0.3483, 0.01], ["O", 0.7014, 0.9809, 0.9085], ["O", 0.299, 0.5379, 0.7199], ["O", 0.4648, 0.475, 0.067], ["O", 0.803, 0.7888, 0.7563], ["O", 0.4952, 0.9817, 0.979], ["Ti", 0.9379, 0.8241, 0.6808], ["Ti", 0.585, 0.4673, 0.9518], ["O", 0.1179, 0.5837, 0.9019], ["O", 0.3072, 0.3804, 0.944], ["Ti", 0.5118, 0.8897, 0.1108], ["Ti", 0.8234, 0.9016, 0.9689], ["O", 0.3699, 0.3435, 0.4523], ["Al", 0.9678, 0.0319, 0.3294], ["Al", 0.1781, 0.267, 0.6531], ["Ti", 0.8943, 0.2189, 0.5795], ["O", 0.8619, 0.9103, 0.3253], ["O", 0.0551, 0.1631, 0.9382], ["O", 0.9049, 0.5161, 0.0569], ["O", 0.6924, 0.5035, 0.454], ["Al", 0.3358, 0.6401, 0.6066], ["O", 0.9054, 0.3633, 0.6546], ["O", 0.9703, 0.1171, 0.47], ["Ti", 0.0435, 0.0551, 0.8079], ["Al", 0.1531, 0.3341, 0.1941], ["O", 0.5166, 0.4547, 0.2926], ["O", 0.5786, 0.7837, 0.8272], ["O", 0.5774, 0.1451, 0.8259], ["O", 0.8379, 0.9877, 0.1007], ["Al", 0.3783, 0.2106, 0.5313], ["Ti", 0.2941, 0.9073, 0.7015], ["O", 0.7838, 0.5633, 0.6679], ["Ti", 0.6562, 0.1611, 0.9861], ["Ti", 0.8238, 0.4725, 0.5485], ["O", 0.9664, 0.9813, 0.6768], ["O", 0.0576, 0.7693, 0.7662], ["O", 0.0446, 0.7174, 0.3479], ["O", 0.9236, 0.2581, 0.1185], ["O", 0.5168, 0.1629, 0.5821], ["O", 0.8213, 0.7528, 0.0178], ["O", 0.7775, 0.3922, 0.2432], ["O", 0.9234, 0.3791, 0.8835], ["Ti", 0.9551, 0.1033, 0.0627], ["Ti", 0.3863, 0.327, 0.1114], ["O", 0.3826, 0.9426, 0.5753], ["O", 0.5851, 0.6548, 0.3044], ["O", 0.8433, 0.1297, 0.2896], ["O", 0.4107, 0.9811, 0.7894], ["O", 0.1835, 0.6608, 0.5626], ["Ti", 0.3485, 0.4033, 0.7894], ["O", 0.0407, 0.3202, 0.295], ["Ti", 0.8858, 0.2881, 0.2959], ["Al", 0.0064, 0.4112, 0.7612], ["O", 0.3346, 0.2891, 0.6756], ["Ti", 0.1328, 0.809, 0.4534], ["O", 0.2387, 0.2317, 0.104], ["Ti", 0.149, 0.6417, 0.7634], ["O", 0.6438, 0.1094, 0.1388], ["O", 0.4806, 0.2215, 0.0035], ["O", 0.4695, 0.7401, 0.0887], ["O", 0.8264, 0.6504, 0.262], ["Ti", 0.3681, 0.4711, 0.372], ["O", 0.1283, 0.3763, 0.5564], ["O", 0.4162, 0.5939, 0.4849], ["Ti", 0.8017, 0.6275, 0.1096], ["O", 0.7448, 0.736, 0.4623], ["O", 0.6814, 0.3428, 0.9906], ["O", 0.8088, 0.1793, 0.9638], ["O", 0.0327, 0.062, 0.1868], ["Ti", 0.4873, 0.6097, 0.1752], ["O", 0.6207, 0.0413, 0.3596], ["O", 0.0889, 0.9625, 0.4032], ["Al", 0.0614, 0.5364, 0.0353], ["O", 0.0468, 0.1738, 0.6761], ["O", 0.5375, 0.8413, 0.4545], ["Ti", 0.6677, 0.5013, 0.2997], ["O", 0.5795, 0.6701, 0.63], ["O", 0.7675, 0.1678, 0.6464], ["O", 0.0469, 0.5418, 0.69], ["Ti", 0.1818, 0.2742, 0.9548], ["O", 0.1937, 0.5256, 0.3819], ["O", 0.2489, 0.7818, 0.3582], ["Ti", 0.5874, 0.6965, 0.4689], ["O", 0.8418, 0.3119, 0.4567], ["O", 0.6094, 0.9764, 0.6573]]}, "structure_after_r2scan": {"lattice_angstrom": [[11.303, -0.023, 0.108], [-0.023, 11.626, 0.191], [0.108, 0.191, 11.49]], "sites_fractional": [["O", 0.9393, 0.546, 0.4822], ["Al", 0.6273, 0.1281, 0.6821], ["O", 0.347, 0.6116, 0.2369], ["O", 0.46, 0.2474, 0.2209], ["Ti", 0.0997, 0.044, 0.5552], ["O", 0.1131, 0.6263, 0.1424], ["Ti", 0.8734, 0.753, 0.3889], ["O", 0.6609, 0.8824, 0.1743], ["Ti", 0.5725, 0.9208, 0.8165], ["O", 0.5092, 0.4179, 0.8143], ["O", 0.9582, 0.7892, 0.531], ["Ti", 0.1856, 0.6544, 0.2748], ["O", 0.106, 0.3928, 0.0547], ["Ti", 0.7343, 0.0048, 0.2505], ["O", 0.4135, 0.0999, 0.4159], ["O", 0.962, 0.9665, 0.9281], ["Ti", 0.6649, 0.6646, 0.7346], ["Ti", 0.4916, 0.1047, 0.2748], ["O", 0.4243, 0.9821, 0.2074], ["Ti", 0.4275, 0.1089, 0.9001], ["O", 0.1689, 0.9009, 0.5923], ["O", 0.2272, 0.1489, 0.555], ["O", 0.2847, 0.1658, 0.8852], ["O", 0.3065, 0.7489, 0.7229], ["O", 0.1458, 0.3405, 0.7889], ["Ti", 0.5168, 0.9906, 0.5114], ["O", 0.6628, 0.5857, 0.8792], ["O", 0.1755, 0.995, 0.7884], ["Ti", 0.0976, 0.5275, 0.5226], ["O", 0.2868, 0.3987, 0.2229], ["O", 0.6647, 0.5649, 0.1184], ["Ti", 0.8502, 0.3531, 0.014], ["O", 0.7145, 0.9489, 0.8942], ["O", 0.3088, 0.5343, 0.7147], ["O", 0.4649, 0.4818, 0.0578], ["O", 0.7864, 0.7714, 0.7293], ["O", 0.5097, 0.9834, 0.9818], ["Ti", 0.9318, 0.8229, 0.6804], ["Ti", 0.5826, 0.4681, 0.9429], ["O", 0.1317, 0.5871, 0.9011], ["O", 0.3118, 0.3787, 0.9395], ["Ti", 0.5142, 0.893, 0.1158], ["Ti", 0.8265, 0.9018, 0.9886], ["O", 0.3701, 0.3431, 0.4481], ["Al", 0.9705, 0.0334, 0.3353], ["Al", 0.1797, 0.2672, 0.6508], ["Ti", 0.8979, 0.2213, 0.5804], ["O", 0.8618, 0.9097, 0.3316], ["O", 0.0552, 0.1639, 0.9373], ["O", 0.9096, 0.5139, 0.057], ["O", 0.6856, 0.4964, 0.4486], ["Al", 0.3673, 0.6417, 0.613], ["O", 0.9016, 0.3644, 0.6551], ["O", 0.9744, 0.1196, 0.4715], ["Ti", 0.0384, 0.0551, 0.8104], ["Al", 0.1508, 0.3324, 0.1919], ["O", 0.5139, 0.4575, 0.2809], ["O", 0.5583, 0.7762, 0.8156], ["O", 0.585, 0.1433, 0.8302], ["O", 0.8396, 0.9979, 0.1104], ["Al", 0.3818, 0.2106, 0.5288], ["Ti", 0.293, 0.9043, 0.7075], ["O", 0.7508, 0.5488, 0.6631], ["Ti", 0.6504, 0.1773, 0.9958], ["Ti", 0.815, 0.4692, 0.5474], ["O", 0.9654, 0.9799, 0.68], ["O", 0.0509, 0.7652, 0.7658], ["O", 0.0453, 0.7181, 0.353], ["O", 0.926, 0.2588, 0.1212], ["O", 0.5203, 0.1609, 0.5821], ["O", 0.8397, 0.75, 0.0215], ["O", 0.7773, 0.3918, 0.2401], ["O", 0.9231, 0.3832, 0.8829], ["Ti", 0.9589, 0.1086, 0.0685], ["Ti", 0.3847, 0.3299, 0.1101], ["O", 0.3855, 0.9424, 0.5836], ["O", 0.5817, 0.658, 0.299], ["O", 0.842, 0.1288, 0.2961], ["O", 0.4095, 0.9794, 0.7986], ["O", 0.1913, 0.6633, 0.5627], ["Ti", 0.3533, 0.3993, 0.7828], ["O", 0.0401, 0.3197, 0.2981], ["Ti", 0.8839, 0.2868, 0.2987], ["Al", 0.0071, 0.4097, 0.7566], ["O", 0.3383, 0.2874, 0.6716], ["Ti", 0.1389, 0.8081, 0.4551], ["O", 0.2386, 0.2325, 0.1049], ["Ti", 0.1544, 0.6461, 0.7587], ["O", 0.6407, 0.1142, 0.1472], ["O", 0.4786, 0.2223, 0.0029], ["O", 0.4732, 0.747, 0.0844], ["O", 0.8288, 0.6482, 0.2688], ["Ti", 0.3637, 0.473, 0.3679], ["O", 0.1261, 0.3806, 0.5591], ["O", 0.4127, 0.5918, 0.4709], ["Ti", 0.8124, 0.6266, 0.1156], ["O", 0.7374, 0.7276, 0.4686], ["O", 0.6807, 0.3479, 0.9972], ["O", 0.8064, 0.1819, 0.9682], ["O", 0.0389, 0.0673, 0.1925], ["Ti", 0.4888, 0.6125, 0.1668], ["O", 0.6214, 0.039, 0.3643], ["O", 0.0909, 0.9628, 0.409], ["Al", 0.0683, 0.5379, 0.033], ["O", 0.0446, 0.1754, 0.6773], ["O", 0.5313, 0.8421, 0.4504], ["Ti", 0.6667, 0.5007, 0.2948], ["O", 0.5343, 0.6654, 0.626], ["O", 0.7726, 0.1624, 0.6492], ["O", 0.0491, 0.5433, 0.6927], ["Ti", 0.1826, 0.2753, 0.9525], ["O", 0.1915, 0.5279, 0.3805], ["O", 0.2511, 0.7846, 0.3511], ["Ti", 0.5747, 0.6966, 0.4577], ["O", 0.8393, 0.3138, 0.4575], ["O", 0.6107, 0.9761, 0.6582]]}, "run_times": ["r²SCAN and HSE06 on the channel's crystal in our DFT code (4 atoms): 11 s on 16 vCPUs (Intel Xeon).", "melt and quench of the insulator on the channel with PET-MAD, 10 runs (293 atoms): 1,345 to 2,714 s each on 16 vCPUs (AMD EPYC, Intel Xeon).", "r²SCAN relaxation of the stack in our DFT code, 10 runs (383 atoms): 422 to 1,247 s each on 16 vCPUs (AMD EPYC, Intel Xeon).", "melt, quench and vibrations of the glass with PET-MAD, on its energy's gradient, 6 runs (116 atoms): 3,878 to 4,154 s each on 4 vCPUs (AMD EPYC).", "r²SCAN relaxation of the glass in our DFT code, 6 runs (116 atoms): 166 to 371 s each on 16 vCPUs (AMD EPYC).", "levels of the glass in our DFT code, once with HSE06 and twice with dielectric-dependent PBE0, 6 runs (116 atoms): 384 to 989 s each on 16 vCPUs (AMD EPYC, Intel Xeon)."]}